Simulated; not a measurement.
{"formula": "SrLaReN4", "space_group": "P2_1/m", "property": "band gap", "method": {"name": "HSE06, without phonons or spin–orbit coupling, but for the values that name the coupling", "program": "dft", "known_error": "In our tests on 150 semiconductors to which it gave 1 to 4 eV, HSE06 missed the measured gap by 0.3 eV on average, and was up to about 1 eV too narrow in ionic ones."}, "notes": ["HSE06's band edges were sought on its k-mesh, at points where the ground state's bands lie at or near their edges, and where its own levels pointed to a narrower gap. So a place that symmetry doesn't fix is usually taken from those bands, and is only rough.", "The change that spin–orbit coupling makes to the gap is from HSE06 made self-consistent with it.", "Coordinates of k are in the reciprocal axes of the conventional cell."], "structure": {"cell": {"a": 6.115, "b": 5.893, "c": 7.146, "beta": 107.37}, "sites": [["Sr", "2e", 0.2105, 0.25, 0.4273], ["La", "2e", 0.2886, 0.25, 0.9527], ["Re", "2e", 0.744, 0.25, 0.8058], ["N", "2e", 0.9204, 0.25, 0.0571], ["N", "2e", 0.9388, 0.25, 0.6576], ["N", "4f", 0.4469, 0.5069, 0.2341]], "relaxed_in": "r²SCAN", "starting_structure": "a calculated one from the Alexandria database"}, "values": {"band_gap_eV": 3.3, "gap_type": "indirect, but nearly direct", "valence_top_at": "near k = (0.48, 0.1, −0.02)", "conduction_bottom_at": "near k = (0.19, 0, −0.03)", "least_direct_gap_eV": 3.32, "least_direct_gap_at": "near k = (0.19, 0, −0.03)", "band_gap_with_spin_orbit_eV": 3.3, "least_direct_gap_with_spin_orbit_eV": 3.32}, "ground_state": {"method": "r²SCAN", "program": "dft", "energy_above_hull_meV_per_atom": 0, "band_gap_eV": 2.61, "band_gap_with_spin_orbit_eV": 2.61, "magnetic_order": "none"}, "run_times": {"this_property": ["HSE06 single point with band energies, 2 runs (14 atoms): 13 s (40 k-points, bands at 8 k-points) and 13 s (3×3×3 k-mesh, bands at 2 k-points) on 16 vCPUs (AMD EPYC).", "HSE06+SOC single point with band energies (14 atoms, 3×3×3 k-mesh, bands at 2 k-points): 98 s on 16 vCPUs (AMD EPYC).", "Together these used 33 vCPU-minutes."]}}